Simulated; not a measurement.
{"subject": "GaAlAs₂ with C on 3.12% of the Ga sites (3.4×10²⁰ cm⁻³)", "series": ["Dopants on 3.12% of the Ga sites of GaAlAs₂ (3.4×10²⁰ cm⁻³)", "C on Ga in GaAlAs₂"], "host": {"name": "GaAlAs₂", "space_group": "P-4m2", "conventional_vectors_ang": {"a": [0.0, -4.014, 0.0], "b": [4.014, 0.0, 0.0], "c": [0.0, 0.0, 5.669]}, "about": "Its lattice was relaxed beforehand in our DFT code, with r²SCAN. It's an ordered model of an alloy whose real crystals are usually disordered.", "conduction_edge_at": "R", "valence_edge_at": "Γ"}, "cell": {"about": "One neutral dopant in a periodic cell with the undoped lattice, so the dopants form an ordered array, all of them substitutional, with no pairs, clusters or compensating defects. It doesn't show whether so much can be dissolved, or how much of it would be active in a real sample. In particular, one neutral dopant can't form a negative DX centre by taking another's electron.", "formula": "Ga31Al32As64C", "nearest_dopants_apart_ang": 16.0, "vectors_ang": [[8.028, 8.028, 11.338], [8.028, -8.028, -11.338], [-8.028, 8.028, -11.338]]}, "structure": {"method": "r²SCAN in VASP 6.6.1 (our patched build), on a k-mesh of 3×3×3, through Γ, with our own optimiser. PBEsol first relaxed 6 starts with no symmetry in a cell of 64 atoms: the dopant on its site, with its neighbours moved out or in, with a bond broken in either of two ways, and shaken. r²SCAN then relaxed the lowest few there, each with the symmetry that it nearly had, and the best once more with no symmetry and a bond stretched. The lowest, and up to three others that might be lower at this concentration, were then relaxed in this cell. A form with less symmetry is taken only if it's lower by about 0.03 eV. In r²SCAN, a dopant whose valence differs from the replaced atom's began with a moment, and unless one is given lost it, or was lower without it. A hybrid's own relaxation, which wasn't run, might trap a carrier that this leaves free.", "site": "Ga site, beside 4 As", "point_group": "-42m", "keeps_the_site's_symmetry": true, "dopant's_move_ang": 0.0, "bonds_ang": ["As 2.165", "As 2.165", "As 2.165", "As 2.165"], "the_replaced_atom's_bonds_ang": ["As 2.460", "As 2.460", "As 2.460", "As 2.460"], "atoms_near_the_dopant_ang": ["C 0.000 0.000 0.000", "As 0.000 1.767 1.252", "As 1.767 0.000 -1.252", "As -1.767 0.000 -1.252", "As 0.000 -1.767 1.252", "Al 1.978 1.959 2.781", "Al 1.959 1.978 -2.781", "Ga 0.000 3.934 -0.015", "Ga 3.934 0.000 0.015", "Al -1.959 -1.977 -2.781", "Al -1.977 -1.959 2.781", "Al -1.959 1.978 -2.781", "Ga 0.000 -3.934 -0.015", "Al 1.978 -1.959 2.781", "Al 1.959 -1.977 -2.781", "Ga -3.934 0.000 0.015", "Al -1.978 1.959 2.781"]}, "lattice_strain": {"method": "r²SCAN in VASP 6.6.1 (our patched build): the doped cell's stress, less the undoped cell's and corrected for the plane waves' cutoff and the forces left on its atoms, over the host's stiffness. This is the strain that would free the cell, to first order, averaged over the dopant's orientations. It includes the free carriers' own effect. The bands below are at the undoped lattice, and the gap's further change is the undoped host's under this strain, in r²SCAN.", "known_error": "Against measured lattices, for 17 dopants in Si, Ge, diamond, GaAs, GaSb and two oxides, the median error in the strain over the dopants' density was 0.25 Å³, or 9%, with every sign right, which passed our check. In those oxides, Nb's in SrTiO₃ was 1% too large, and Sn's in In₂O₃ 37% too small. It has no layered host.", "mean_linear_strain_percent": -0.22, "by_axis_percent": {"across c": -0.215, "along c": -0.23}, "linear_strain_over_the_dopants'_density_ang3": -6.44, "gap's_further_change_eV": 0.022}, "bands": {"method": "Each method is a self-consistent run in VASP 6.6.1 (our patched build) on the structure above, with a Gaussian smearing of 0.08 eV and no spin–orbit coupling. Our own script unfolds its orbitals by projecting them on the host's Bloch states. A doped cell's band edge is where most of the weight of the host's edge state has gone, so the dopant's own states may lie in the gap beyond it. Where the dopant splits degenerate states, an edge or valley is the mean of those that fold onto one k-point of the cell. Changes are from the same cell with no dopant, and an edge's own shift is against the mean potential at the cores of the host's atoms beyond the dopant's neighbours. A share on an atom is that of the weight within all the atoms' spheres. Carriers count as free where over half of their orbital (or 35%, if that gives a whole number of them) lies on the host's few states nearest the edge, or nearly all on its nearest dozen, and the edge itself holds some. Two filled orbitals that share one such state evenly count as one. The plane waves reach 430 eV, with the PAW files Al_GW, As_GW, C_GW and Ga_d_GW. Levels are from the doped cell's valence edge, and their ranges are over the k-points that were run. The dopant's own are the states with over a quarter of their weight on it, within the energies that were looked at. For these levels, an edge that isn't well defined is taken as the undoped cell's, aligned by the potential at the cores, or, in a cell with no free carriers or partly filled band, as its lowest empty level, if that is higher.", "known_error": "Which of a dopant's carriers are bound, and its own levels, weren't checked against measurements, and one dopant in a cell can't be a mixture of charge states. Mo on 6.25% of In₂O₃'s In sites has no free electrons here in HSE06, though measured Mo-doped films have 2 to 5×10²⁰ cm⁻³. In our tests on F in ZnO and Al in Si, a cutoff of 620 eV with finer grids moved the meta-GGAs' change of gap, Fermi level and mass by at most 1%. For Al in 54 atoms of Si, a finer k-mesh moved HSE06's by 3%, 1% and under 1%. The array's shape matters. For 147 dopants in two shapes of cell, scaled to one concentration, r²SCAN's change of gap differed by a median of 0.012 eV (28% of it), and for one in ten by over 0.04 eV, or more than its own size. ", "r²SCAN, a meta-GGA": {"k_mesh": "3×3×3, through Γ", "spin": "It was started with a moment, and lost it.", "outcome": "It gives no free carriers to the host's bands. The Fermi level lies in a partly filled band of the dopant's own making.", "undoped_gap_eV": 1.448, "conduction_edge": {"note": "It isn't well defined, since the dopant spreads its weight over levels that lie well apart.", "split_between": [{"shift_eV": -0.831, "weight_percent": 13}, {"shift_eV": -0.044, "weight_percent": 46}, {"shift_eV": 0.049, "weight_percent": 20}, {"shift_eV": 0.267, "weight_percent": 12}]}, "valence_edge": {"shift_eV": -0.004, "weight_kept_percent": 98, "on_the_dopant_percent": 0.2}, "next_valleys": [{"band": "conduction", "at": "Γ", "from_the_edge_when_undoped_eV": 0.074, "change_eV": null}, {"band": "conduction", "at": "0.94 of the way from Γ to M", "from_the_edge_when_undoped_eV": 0.304, "change_eV": null}], "impurity_bands_in_the_gap": [{"mean_eV": 1.06, "range_eV": [0.62, 1.18], "filled_percent": 50, "on_the_dopant_percent": 20, "on_its_neighbours_percent": 34, "can_hold_electrons": 2}], "energies_looked_at_eV": [-1.2, 3.7], "notes": ["It may also have a state with a moment, as another method does. Their energies weren't compared."]}, "TASK, a meta-GGA made for band gaps": {"k_mesh": "3×3×3, through Γ", "spin": "It was started with a moment, and the array's moments are all parallel. An edge's level is the two spins' mean.", "outcome": "It gives no free carriers to the host's bands. The Fermi level lies in a partly filled band of the dopant's own making.", "undoped_gap_eV": 1.992, "conduction_edge": {"note": "It isn't well defined, since the dopant spreads its weight over levels that lie well apart.", "split_in_the_majority_spin_between": [{"shift_eV": -1.086, "weight_percent": 11}, {"shift_eV": -0.057, "weight_percent": 45}, {"shift_eV": 0.097, "weight_percent": 26}, {"shift_eV": 0.38, "weight_percent": 10}]}, "valence_edge": {"shift_eV": 0.003, "weight_kept_percent": 98, "on_the_dopant_percent": 0.2, "minority_spin_over_majority_eV": 0.004}, "next_valleys": [{"band": "conduction", "at": "Γ", "from_the_edge_when_undoped_eV": 0.161, "change_eV": null}, {"band": "conduction", "at": "0.94 of the way from Γ to M", "from_the_edge_when_undoped_eV": 0.354, "change_eV": null}], "impurity_bands_in_the_gap": [{"spin": "majority", "mean_eV": 1.28, "range_eV": [0.9, 1.39], "filled_percent": 74, "on_the_dopant_percent": 22, "on_its_neighbours_percent": 38, "can_hold_electrons": 1}, {"spin": "minority", "mean_eV": 1.45, "range_eV": [1.07, 1.56], "filled_percent": 26, "on_the_dopant_percent": 22, "on_its_neighbours_percent": 37, "can_hold_electrons": 1}], "energies_looked_at_eV": [-1.2, 4.4]}, "LAK, a meta-GGA made for gaps and bonding": {"k_mesh": "3×3×3, through Γ", "spin": "It was started with a moment, and the array's moments are all parallel. An edge's level is the two spins' mean.", "outcome": "It gives no free carriers to the host's bands. The Fermi level lies in a partly filled band of the dopant's own making.", "moment_bohr_magnetons": {"in_the_dopant's_sphere": 0.07, "in_its_neighbours'": 0.11}, "undoped_gap_eV": 1.812, "conduction_edge": {"note": "It isn't well defined, since the dopant spreads its weight over levels that lie well apart.", "split_in_the_majority_spin_between": [{"shift_eV": -1.013, "weight_percent": 11}, {"shift_eV": -0.057, "weight_percent": 44}, {"shift_eV": 0.085, "weight_percent": 26}]}, "valence_edge": {"shift_eV": -0.003, "weight_kept_percent": 98, "on_the_dopant_percent": 0.2, "minority_spin_over_majority_eV": 0.004}, "next_valleys": [{"band": "conduction", "at": "Γ", "from_the_edge_when_undoped_eV": 0.144, "change_eV": null}, {"band": "conduction", "at": "0.94 of the way from Γ to M", "from_the_edge_when_undoped_eV": 0.248, "change_eV": null}], "impurity_bands_in_the_gap": [{"spin": "majority", "mean_eV": 1.19, "range_eV": [0.8, 1.29], "filled_percent": 78, "on_the_dopant_percent": 21, "on_its_neighbours_percent": 37, "can_hold_electrons": 1}, {"spin": "minority", "mean_eV": 1.4, "range_eV": [1.0, 1.51], "filled_percent": 22, "on_the_dopant_percent": 20, "on_its_neighbours_percent": 34, "can_hold_electrons": 1}], "energies_looked_at_eV": [-1.2, 4.0]}, "no_result": {"HSE06": "It wasn't run in this cell."}}, "run_times": ["PBEsol relaxation of a doped cell in VASP, 6 runs (64 atoms): 203 to 597 s each on 8 vCPUs (AMD EPYC, Intel Xeon).", "r²SCAN relaxation of a doped cell in VASP, 4 runs (64 to 128 atoms): 1,777 to 7,669 s each on 32 vCPUs (AMD EPYC, Intel Xeon).", "r²SCAN bands of the doped cell in VASP, 2 runs (128 atoms): 4,120 to 9,036 s each on 32 vCPUs (AMD EPYC, Intel Xeon).", "r²SCAN bands of the undoped cell in VASP (128 atoms): 4,716 s on 32 vCPUs (AMD EPYC).", "TASK bands of the doped cell in VASP (128 atoms): 9,317 s on 32 vCPUs (AMD EPYC).", "TASK bands of the undoped cell in VASP (128 atoms): 3,365 s on 32 vCPUs (AMD EPYC).", "LAK bands of the doped cell in VASP (128 atoms): 4,876 s on 32 vCPUs (Intel Xeon).", "LAK bands of the undoped cell in VASP (128 atoms): 4,666 s on 32 vCPUs (AMD EPYC).", "r²SCAN stress of the doped cell in VASP (128 atoms): 5,482 s on 32 vCPUs (Intel Xeon).", "r²SCAN stress of the undoped cell in VASP (128 atoms): 5,130 s on 32 vCPUs (AMD EPYC)."]}